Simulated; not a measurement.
{"formula": "CeMnGe", "space_group": "P4/nmm", "property": "plasma frequency and Fermi velocity", "method": {"name": "r²SCAN", "program": "The DFT code and BoltzTraP2 26.3.1", "known_error": "In our tests on 28 metals, its plasma frequencies missed the measured ones by 13% in the median and were mostly too high, most of all in the magnets Fe and FeSn, at 1.7 and 2.6 times the measured."}, "notes": ["BoltzTraP2 interpolated the bands from 372 irreducible k-points. The sums over the Fermi surface are at 300 K, without spin–orbit coupling, averaged over magnetic domains. The plasma frequency is Drude's, unscreened. All electrons are taken to have one mean free path λ, which isn't calculated. Correlations that make electrons heavier are left out.", "These are the figures of the magnetic order that is given, and can change much with that order.", "Where Ce's 4f states lie at the Fermi level, their correlation can make the real velocity and plasma frequency far lower.", "The remaining notes are on the crystal's structure and ground state.", "r²SCAN leaves the 4f electron of trivalent Ce at the Fermi level, which can make an insulator a metal. A partly filled 4f shell has several states in r²SCAN, and a calculation can end in one that is up to 0.1 eV per atom above the lowest.", "r²SCAN can give a metal moments that are too large, or that the real one lacks, and can choose the wrong order.", "r²SCAN's large moments on Mn made several metals' volumes over 5% too large in our tests."], "caution": "The crystal's structure or ground state is in some doubt; see the notes after the results.", "values": {"plasma_frequency_eV": 1.39, "rms_fermi_velocity_1e5_m_per_s": 2.26, "resistivity_times_mean_free_path_1e-16_ohm_m2": 60.6, "lowest_plasma_frequency_eV": 0.96, "highest_plasma_frequency_eV": 1.57, "resistivity_times_mean_free_path_along_best_axis_1e-16_ohm_m2": 48.9, "resistivity_times_mean_free_path_along_worst_axis_1e-16_ohm_m2": 117}, "structure": {"origin_choice": 2, "cell": {"a": 4.205, "c": 7.432}, "sites": [["Ce", "2c", 0.25, 0.25, 0.3401], ["Mn", "2a", 0.75, 0.25, 0], ["Ge", "2c", 0.25, 0.25, 0.7895]], "relaxed_in": "r²SCAN", "starting_structure": "a calculated one from the Materials Project"}, "ground_state": {"method": "r²SCAN", "program": "dft", "energy_above_hull_meV_per_atom": 0, "magnetic_order": "antiferromagnetic"}, "notes_on_the_results": {"notes": ["The plasma frequency is 1.57 eV in the ab plane and 0.96 along c, with a root mean square of 1.39. On their own k-mesh, these sums have 0.32 states per eV and atom at the Fermi level.", "The resistivity times λ is 48.9 × 10⁻¹⁶ Ω m² in the ab plane and 117 along c, with a harmonic mean of 60.6.", "The remaining notes are on the crystal's structure and ground state.", "In its magnetic order, a distortion strains the crystal by up to 0.7% and shifts atoms by up to 0.03 Å, which is averaged out in the structure that is given."]}, "run_times": {"this_property": ["r²SCAN single point with band energies, 5 runs (12 atoms, 324 k-points, spin-polarised): from 71 s (bands at 70 k-points) to 98 s (bands at 320 k-points) on 16 vCPUs (AMD EPYC), summing to 7.0 min.", "BoltzTraP2, band interpolation and Boltzmann transport, 3 runs (12 atoms, 22 bands): from 5 s (70 irreducible k-points) to 5 s (372 irreducible k-points) on 4 vCPUs (AMD EPYC), summing to 15 s.", "Together these used 1.9 vCPU-hours."]}}